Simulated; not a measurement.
{"formula": "Ba2Cu2CoO2S2", "space_group": "I4/mmm", "property": "Raman spectrum", "method": {"name": "harmonic modes at Γ, from force constants by displacements in r²SCAN", "program": "The DFT code, with our own scripts for the modes and their symmetries", "known_error": "In our tests on 11 magnets with a gap, ten of them with a U, half of 62 measured Raman lines were met within 1.2%, and nine in ten within 3.8%."}, "notes": ["The magnetic order has less symmetry than the atoms, and the modes are averaged over its domains, so any splitting that it causes is left out.", "Scattering by magnons is left out.", "The remaining notes are on the crystal's structure and ground state.", "r²SCAN can choose the wrong magnetic order, or give one to a crystal that really has none.", "r²SCAN puts the magnetic metals Cr, Fe and Co too low in energy beside many of their compounds, so this crystal's energy above the hull may be too high."], "caution": "The crystal's structure or ground state is in some doubt; see the notes after the results.", "values": {"lines_allowed_by_symmetry": 6, "strongest_line_cm-1": null, "strongest_line_percent_of_area": null, "strongest_line_efficiency_1e-9_per_cm_per_sr": null, "total_efficiency_1e-9_per_cm_per_sr": null, "lines": [{"frequency_cm-1": 62, "symmetry": "Eg", "kinetic_energy_and_motion": "Cu 77%"}, {"frequency_cm-1": 88, "symmetry": "Eg", "kinetic_energy_and_motion": "Ba 89%"}, {"frequency_cm-1": 97, "symmetry": "B1g", "kinetic_energy_and_motion": "Cu 100%"}, {"frequency_cm-1": 150, "symmetry": "A1g", "kinetic_energy_and_motion": "Ba 97%"}, {"frequency_cm-1": 234, "symmetry": "Eg", "kinetic_energy_and_motion": "S 86%"}, {"frequency_cm-1": 272, "symmetry": "A1g", "kinetic_energy_and_motion": "S 97%"}], "optical_modes_by_where_symmetry_allows_them": {"Raman": "2A1g + B1g + 3Eg", "infrared": "4A2u + 5Eu", "neither Raman nor infrared": "B2u"}}, "structure": {"cell": {"a": 4.006, "c": 19.366}, "sites": [["Ba", "4e", 0, 0, 0.4036], ["Cu", "4d", 0, 0.5, 0.25], ["Co", "2a", 0, 0, 0], ["O", "4c", 0, 0.5, 0], ["S", "4e", 0, 0, 0.1812]], "relaxed_in": "r²SCAN", "starting_structure": "a calculated one from the Materials Project"}, "ground_state": {"method": "r²SCAN", "program": "dft", "energy_above_hull_meV_per_atom": 90, "magnetic_order": "antiferromagnetic"}, "notes_on_the_results": {"notes": ["The lines' areas aren't calculated. The DFT code gives a magnet's only in a GGA, and in PBEsol without a U this one has no gap, or almost none.", "A separate calculation of its harmonic spectrum, by frozen waves, found no imaginary mode at its own wavevectors.", "The remaining notes are on the crystal's structure and ground state.", "In its magnetic order, a distortion strains the crystal by up to 0.9%, which is averaged out in the structure that is given.", "Without a U, the gap in r²SCAN of a compound with moments on an open d shell can be several times too narrow."]}, "run_times": {"this_property": ["r²SCAN finite-difference Γ-point phonons with their ground state (18 atoms, 72 k-points, spin-polarised): 19 min on 16 vCPUs (AMD EPYC).", "PBEsol single point (18 atoms, 32 k-points, spin-polarised): 18 s on 4 vCPUs (Intel Xeon).", "Together these used 5.1 vCPU-hours."]}}